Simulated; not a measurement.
{"material": "amorphous SiO₂/largely crystalline HfO₂ with an oxide layer of 75% Th and 25% Ba", "family": "dipole layers between amorphous silica and largely crystalline hafnia", "design": {"dopant": "Th", "codopant": "Ba", "share": 25}, "added_cations_1e14_per_cm2": {"Ba": 1.81, "Th": 5.44}, "method": "Learned potentials made this structure. NEP89 quenched the two films, and PET-MAD relaxed them, and then, with every mass set to 25 u, melted the middle of the stack at 5000 K, held it at 3200 K for 4.5 ps, cooled it to 1400 K in 9 ps and then to 100 K, and relaxed it. r²SCAN at 500 eV (PAW, Γ point, dipole correction) then relaxed it for up to 12 steps, towards 0.12 eV/Å. Atoms tagged 0 stayed where the potentials put them, and those tagged 2 moved as one body. The undoped stacks' and crystalline oxides' values were calculated beforehand in the DFT code, with the same PAW files. A threshold shift is the vacuum step of a blank, which is the same stack with a layer of HfO₂, less this stack's.", "check_against_measurements": "This method missed its check: for six elements, differences between mean shifts were 0.32 V off, where 0.25 was allowed and predicting no change gives 0.44. That supports a large change's direction, and not its size. The other quantities are unchecked. No measured shift was compared for Ba. No measured shift was compared for Th.", "limits": "There is no silicon channel, gate metal or fixed charge, and the layer was put at the interface by hand. The potentials have no explicit long-range electrostatics. PET-MAD's energies favour large dipoles more than r²SCAN's do, so it probably exaggerates differences between layers. The slab's free faces can set its gap. The melt's height is fixed by an assumed volume for each oxide, which the added thickness mostly repeats.", "note": "This is one small glass. Its step scatters from glass to glass by 0.6 to 1.2 V, depending on the layer, so only the mean of many is a prediction. A state's shares are as the DFT code divides it among the atoms, and another division would give other shares.", "zero_of_the_shifts": "The blank only adds HfO₂ to HfO₂, which should shift nothing, yet its vacuum step lies 0.26 ± 0.05 V from that of the stack with no layer, for an unknown cause. So the zero of these shifts is unsure by about that much, and those from the blank were mostly more negative than the measured ones.", "threshold_shift_of_all_cells_V": {"mean": -0.793, "standard_error": 0.072, "cells": 128, "mean_from_the_stack_with_no_layer": -0.529}, "r2SCAN": {"vacuum_step_hafnia_less_silica_eV": -2.133, "slab_gap_eV": 2.995, "highest_filled_state_shares": {"O": 0.93, "Si": 0.04, "Hf": 0.0, "Th": 0.0, "Ba": 0.02}, "lowest_empty_state_shares": {"O": 0.43, "Si": 0.0, "Hf": 0.55, "Th": 0.02, "Ba": 0.0}, "threshold_shift_V": 0.357, "largest_force_left_eV_per_angstrom": 0.351, "dopants": {"Ba": {"effective_coordination_number": 4.91, "oxygen_bond_angstrom": 2.688, "share_of_its_oxygens_on_Si": 0.9, "share_of_its_oxygens_on_Hf": 0.3}, "Th": {"effective_coordination_number": 5.93, "oxygen_bond_angstrom": 2.351, "share_of_its_oxygens_on_Si": 0.51, "share_of_its_oxygens_on_Hf": 0.65}}, "Si_O_Si_bridges": 35, "oxygens_on_one_Si": 26, "O_O_bonds": 0}, "structure_from_the_learned_potentials": {"cell_angstrom": [10.5, 10.5, 30.0], "elements": "O O Si O Si Si Si O O O O Si O O O O O O O Si O Si O Si O Si Si O O Si O Si O O O O O Si O O Si O Si Si O O Si O O O O Si Si O O O Si O Si O O O O O O O O Si O Si Si O O O O O Hf O O Hf Hf Hf O O Hf O O O O O Hf O O Hf Hf Hf Hf O O O O O Hf O Hf O O O Hf O O O O O O O Hf Hf Hf Hf Hf O Hf Hf O O O O O O Hf O O Hf O O O Hf O O Hf O O O O O Th O O Th Th O O O O Th O Th Ba O Th O O Ba O O", "tags": "1010111001001001011010101001001001000011101110100000010011100111011000101121211111112112222112121211112112212112222211111121211111112111122111111111111111111111111111", "positions_angstrom": [[3.34, 1.352, 9.941], [4.858, 1.587, 7.571], [4.766, 6.528, 12.36], [4.294, 5.002, 6.649], [1.322, 1.913, 13.805], [7.032, 1.134, 11.289], [3.978, 8.476, 14.533], [9.667, 4.363, 6.054], [8.791, 8.791, 8.197], [8.356, 9.544, 13.804], [9.619, 6.216, 7.717], [8.195, 3.984, 6.674], [6.374, 6.584, 12.716], [8.882, 0.385, 5.102], [7.023, 5.058, 6.318], [8.769, 6.088, 12.148], [2.601, 3.229, 5.838], [3.557, 10.016, 14.281], [0.35, 0.588, 13.471], [2.325, 1.642, 5.938], [1.741, 1.807, 15.406], [7.65, 1.052, 5.948], [8.199, 6.628, 14.65], [9.894, 7.629, 8.453], [7.779, 10.239, 10.931], [5.708, 5.776, 6.906], [1.197, 8.036, 6.178], [10.13, 7.616, 10.06], [0.794, 8.129, 7.775], [0.125, 5.529, 6.623], [5.914, 0.741, 14.897], [8.999, 10.402, 8.203], [2.305, 1.253, 7.542], [1.112, 8.569, 17.761], [0.942, 1.291, 5.196], [7.701, 0.554, 7.5], [5.988, 5.991, 8.494], [3.509, 1.893, 8.448], [4.435, 6.271, 10.794], [6.14, 8.054, 10.18], [4.568, 4.556, 14.662], [0.524, 9.231, 5.325], [5.145, 7.016, 9.47], [7.734, 5.789, 13.305], [1.962, 8.978, 10.95], [8.339, 3.732, 8.271], [10.374, 9.445, 17.203], [3.242, 3.494, 8.458], [4.696, 9.592, 7.014], [5.389, 7.23, 6.244], [7.774, 2.646, 5.895], [4.857, 0.524, 6.313], [4.173, 8.086, 6.922], [9.787, 3.368, 10.366], [3.883, 7.493, 8.416], [3.593, 0.827, 5.329], [8.69, 2.636, 9.513], [5.391, 8.302, 15.258], [0.851, 7.843, 11.307], [1.544, 5.079, 7.283], [6.196, 0.616, 5.415], [8.938, 1.217, 15.121], [5.048, 3.032, 14.199], [10.31, 8.415, 12.409], [0.556, 6.672, 5.557], [9.274, 1.057, 9.328], [2.789, 1.632, 13.074], [10.387, 0.167, 5.682], [2.803, 8.039, 6.061], [2.924, 4.26, 7.053], [9.625, 10.432, 14.313], [10.269, 0.291, 7.293], [4.911, 2.889, 21.657], [8.302, 1.047, 22.145], [5.947, 4.615, 23.074], [7.722, 1.732, 12.62], [1.672, 6.362, 24.051], [4.879, 6.378, 21.552], [0.286, 0.403, 17.771], [1.462, 6.168, 20.16], [7.83, 5.076, 16.054], [4.019, 1.431, 15.011], [7.579, 4.309, 13.927], [8.308, 8.096, 22.019], [9.358, 1.113, 23.829], [7.231, 6.814, 16.989], [0.212, 1.517, 20.405], [5.946, 1.115, 23.081], [8.144, 2.863, 24.175], [3.002, 8.113, 24.012], [6.835, 6.368, 22.456], [6.444, 10.457, 17.444], [8.969, 8.835, 17.78], [1.673, 9.859, 24.054], [3.826, 8.071, 22.128], [6.836, 2.864, 22.456], [1.646, 2.879, 20.272], [8.142, 6.357, 24.171], [7.378, 9.973, 20.422], [8.456, 1.787, 18.299], [0.762, 3.332, 13.38], [9.79, 4.481, 16.017], [9.359, 4.613, 23.816], [2.957, 1.25, 20.27], [7.112, 2.245, 14.365], [2.998, 1.111, 24.002], [10.421, 2.855, 23.112], [8.134, 4.852, 18.261], [6.836, 9.865, 22.459], [8.338, 4.773, 22.139], [2.394, 6.298, 22.165], [8.141, 9.859, 24.182], [10.42, 6.361, 23.115], [10.42, 9.859, 23.124], [5.945, 8.115, 23.083], [0.633, 4.608, 24.889], [3.954, 4.62, 22.178], [3.938, 1.133, 22.141], [6.359, 2.171, 17.88], [8.841, 4.736, 20.137], [6.329, 6.071, 18.583], [5.627, 4.053, 18.489], [9.358, 8.113, 23.824], [8.513, 8.191, 19.887], [3.0, 4.615, 24.001], [3.722, 9.385, 18.367], [2.962, 4.573, 20.213], [2.473, 9.863, 22.169], [5.69, 5.149, 15.633], [3.165, 4.46, 15.474], [2.968, 7.712, 17.516], [4.881, 9.784, 21.372], [0.632, 1.113, 24.898], [8.79, 1.037, 20.129], [0.305, 4.404, 20.508], [5.73, 1.338, 19.54], [2.897, 7.714, 15.493], [1.672, 2.86, 24.049], [0.631, 8.108, 24.896], [7.878, 2.945, 20.588], [5.538, 9.907, 19.163], [7.364, 6.204, 20.393], [9.977, 6.735, 19.934], [2.47, 2.876, 22.207], [4.483, 2.146, 16.863], [6.513, 8.103, 19.077], [3.477, 4.222, 17.707], [1.914, 6.074, 18.207], [4.106, 7.932, 12.95], [7.319, 8.898, 15.953], [1.59, 10.01, 19.809], [1.52, 3.045, 18.251], [10.173, 9.462, 15.577], [4.177, 5.334, 13.27], [7.2, 2.287, 10.155], [8.168, 8.282, 11.577], [1.456, 6.422, 11.699], [3.484, 10.412, 11.648], [0.728, 5.849, 14.132], [9.883, 9.64, 20.15], [10.173, 2.473, 16.785], [2.536, 7.931, 20.291], [4.445, 6.433, 17.972], [1.496, 3.976, 10.82], [5.492, 0.696, 11.636], [7.43, 3.042, 16.262]]}, "structure_after_r2SCAN": {"cell_angstrom": [10.5, 10.5, 30.0], "elements": "O O Si O Si Si Si O O O O Si O O O O O O O Si O Si O Si O Si Si O O Si O Si O O O O O Si O O Si O Si Si O O Si O O O O Si Si O O O Si O Si O O O O O O O O Si O Si Si O O O O O Hf O O Hf Hf Hf O O Hf O O O O O Hf O O Hf Hf Hf Hf O O O O O Hf O Hf O O O Hf O O O O O O O Hf Hf Hf Hf Hf O Hf Hf O O O O O O Hf O O Hf O O O Hf O O Hf O O O O O Th O O Th Th O O O O Th O Th Ba O Th O O Ba O O", "tags": "1010111001001001011010101001001001000011101110100000010011100111011000101121211111112112222112121211112112212112222211111121211111112111122111111111111111111111111111", "positions_angstrom": [[3.31, 1.325, 9.924], [4.858, 1.587, 7.571], [4.452, 6.285, 12.244], [4.294, 5.002, 6.649], [0.899, 1.555, 13.696], [7.012, 0.948, 11.161], [3.387, 8.234, 14.374], [9.667, 4.363, 6.054], [8.791, 8.791, 8.197], [7.853, 9.171, 13.515], [9.619, 6.216, 7.717], [8.195, 3.984, 6.674], [6.034, 6.385, 12.63], [8.882, 0.385, 5.102], [7.023, 5.058, 6.318], [8.332, 5.766, 11.748], [2.601, 3.229, 5.838], [3.084, 9.781, 14.02], [-0.128, 0.283, 13.401], [2.325, 1.642, 5.938], [1.478, 1.359, 15.251], [7.65, 1.052, 5.948], [7.995, 6.158, 14.307], [9.894, 7.629, 8.453], [7.705, 10.067, 10.654], [5.708, 5.776, 6.906], [1.197, 8.036, 6.178], [10.06, 7.544, 10.053], [0.794, 8.129, 7.775], [0.125, 5.529, 6.623], [5.447, 0.342, 14.63], [8.999, 10.402, 8.203], [2.305, 1.253, 7.542], [0.412, 8.242, 17.584], [0.942, 1.291, 5.196], [7.701, 0.554, 7.5], [5.988, 5.991, 8.494], [3.509, 1.893, 8.448], [4.229, 6.066, 10.651], [5.857, 7.999, 10.282], [4.123, 4.226, 14.451], [0.524, 9.231, 5.325], [5.025, 6.913, 9.464], [7.378, 5.434, 12.966], [1.768, 8.854, 11.026], [8.339, 3.732, 8.271], [9.751, 9.143, 16.916], [3.242, 3.494, 8.458], [4.696, 9.592, 7.014], [5.389, 7.23, 6.244], [7.774, 2.646, 5.895], [4.857, 0.524, 6.313], [4.173, 8.086, 6.922], [9.796, 3.359, 10.381], [3.883, 7.493, 8.416], [3.593, 0.827, 5.329], [8.696, 2.63, 9.522], [4.614, 8.113, 15.407], [0.681, 7.684, 11.362], [1.544, 5.079, 7.283], [6.196, 0.616, 5.415], [8.316, 0.64, 15.04], [4.578, 2.693, 13.989], [10.064, 8.126, 12.456], [0.556, 6.672, 5.557], [9.302, 1.064, 9.319], [2.305, 1.412, 12.82], [10.387, 0.167, 5.682], [2.803, 8.039, 6.061], [2.924, 4.26, 7.053], [9.13, 10.019, 14.094], [10.269, 0.291, 7.293], [4.146, 2.711, 21.318], [7.533, 0.888, 21.787], [5.183, 4.434, 22.705], [7.719, 1.388, 12.567], [0.908, 6.181, 23.682], [4.119, 6.198, 21.212], [-0.294, 0.11, 17.438], [0.713, 5.966, 19.747], [7.355, 4.812, 15.728], [3.56, 1.16, 14.901], [7.01, 3.984, 13.598], [7.555, 7.894, 21.66], [8.593, 0.932, 23.46], [6.794, 6.596, 16.616], [-0.474, 1.27, 20.18], [5.181, 0.934, 22.712], [7.379, 2.682, 23.806], [2.238, 7.932, 23.643], [6.071, 6.186, 22.087], [5.9, 10.4, 17.193], [8.29, 8.7, 17.488], [0.908, 9.678, 23.685], [3.073, 7.885, 21.759], [6.072, 2.683, 22.087], [0.891, 2.682, 19.946], [7.377, 6.176, 23.802], [6.65, 9.751, 20.083], [7.981, 1.67, 18.065], [0.21, 2.982, 13.575], [9.289, 4.257, 15.956], [8.595, 4.432, 23.447], [2.261, 1.079, 19.917], [6.628, 1.891, 14.096], [2.234, 0.93, 23.633], [9.657, 2.674, 22.743], [7.237, 4.424, 17.912], [6.072, 9.684, 22.09], [7.577, 4.586, 21.758], [1.615, 6.122, 21.8], [7.377, 9.678, 23.812], [9.656, 6.18, 22.746], [9.655, 9.678, 22.755], [5.181, 7.934, 22.714], [-0.132, 4.427, 24.519], [3.189, 4.445, 21.814], [3.196, 0.957, 21.785], [5.915, 2.31, 17.813], [8.062, 4.547, 19.761], [5.633, 5.946, 18.084], [4.831, 3.966, 18.395], [8.594, 7.932, 23.455], [7.778, 7.993, 19.493], [2.236, 4.434, 23.631], [3.02, 9.262, 17.999], [2.189, 4.38, 19.888], [1.716, 9.67, 21.806], [5.185, 4.796, 15.514], [2.67, 4.161, 15.168], [2.31, 7.532, 17.198], [4.136, 9.61, 21.004], [-0.132, 0.932, 24.529], [8.129, 0.782, 19.828], [-0.473, 4.189, 20.078], [5.133, 1.211, 19.258], [2.156, 7.508, 15.176], [0.907, 2.679, 23.68], [-0.133, 7.926, 24.527], [7.069, 2.761, 20.2], [4.857, 9.823, 18.768], [6.608, 6.055, 19.971], [9.205, 6.5, 19.53], [1.717, 2.691, 21.861], [4.094, 2.018, 16.659], [5.801, 7.975, 18.577], [2.811, 3.98, 17.415], [1.246, 5.824, 17.838], [3.779, 7.65, 12.868], [6.634, 8.908, 15.719], [0.917, 9.811, 19.479], [0.877, 2.764, 17.932], [9.68, 8.997, 15.302], [3.87, 5.007, 13.036], [7.209, 2.224, 10.159], [7.932, 8.059, 11.415], [1.29, 6.253, 11.713], [3.397, 10.259, 11.518], [0.175, 5.685, 14.032], [9.178, 9.417, 19.83], [9.61, 2.171, 16.418], [1.852, 7.708, 19.901], [3.738, 6.227, 17.575], [1.531, 3.749, 10.962], [5.45, 0.594, 11.563], [7.005, 2.702, 15.917]]}, "run_times": ["melt and quench of 2 cells with the learned potential PET-MAD, 64 runs (166 atoms): 2,287 to 4,981 s each on 4 vCPUs (AMD EPYC, Intel Xeon).", "r²SCAN relaxation, 128 runs (166 atoms): 161 to 1,592 s each on 16 vCPUs (AMD EPYC, Intel Xeon).", "HSE06 single point, 4 runs (166 atoms): 442 to 631 s each on 16 vCPUs (AMD EPYC)."]}